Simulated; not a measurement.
{"formula": "CaB3O5(OH)", "space_group": "Pna2_1", "property": "Pockels effect", "method": {"name": "r²SCAN perturbation theory for χ⁽²⁾, the Raman tensors, the Born charges and the vibrations at Γ, in a clamped cell at 0 K and at low optical frequency", "program": "The DFT code, with our own scripts for combining those by Veithen, Gonze and Ghosez's formula", "known_error": "In our tests on ten bulk crystals with gaps over 1.5 eV in r²SCAN, a main entry was typically 16% from the measured one and 0.6 to 1.3 times it, but three or four times off against films of AlN and GaN, and other entries were rougher."}, "notes": ["r is in Voigt's notation, with x, y and z along a, b and c. Symmetry gives the entries that aren't listed, and all change sign in the inverted crystal.", "Each largest value is over all polarisations of the light and directions of the field. The field's sense, which isn't given, is the one that makes r positive, and its parts' signs follow that.", "A field E changes the refractive index n by −n³rE/2.", "The groups that contain hydrogen are held in one orientation here. In a real crystal such groups often turn or are disordered, which can average their share of the effect away.", "A direction in square brackets is a lattice vector's.", "The remaining notes are on the crystal's structure and ground state.", "The gap in r²SCAN is typically 20 to 30% too narrow, by our tests."], "values": {"largest_r_pm_per_V": 1.42, "largest_n3r_pm_per_V": 6.17, "largest_n3r_over_the_permittivity_along_the_field_pm_per_V": 0.88, "of_the_largest_r": {"light_polarised": "at θ = 65° from z and φ = 90° from x", "field": "at θ = 35° from z and φ = 90° from x", "electrons_part_pm_per_V": 0.48, "ions_part_pm_per_V": 0.94, "clamped_permittivity_along_the_field": 7.36, "vibrations_that_give_most": [{"frequency_cm-1": 159, "part_pm_per_V": 0.36, "kinetic_energy": "48% on O, 40% on Ca and 12% on B"}]}, "of_the_largest_n3r_over_the_permittivity": {"light_polarised": "along [011]", "field": "at θ = 55° from z and φ = 90° from x", "refractive_index": 1.63, "r_pm_per_V": 1.38, "electrons_part_pm_per_V": 0.49, "ions_part_pm_per_V": 0.88, "clamped_permittivity_along_the_field": 6.81, "vibrations_that_give_most": [{"frequency_cm-1": 159, "part_pm_per_V": 0.23, "kinetic_energy": "48% on O, 40% on Ca and 12% on B"}, {"frequency_cm-1": 190, "part_pm_per_V": 0.22, "kinetic_energy": "75% on O and 16% on Ca"}]}, "r_pm_per_V": {"r23": 1.39, "r42": 1.05, "r51": -0.62, "r13": -0.41, "r33": 0.17}, "electrons_parts_pm_per_V": {"r23": 0.48, "r42": 0.49, "r51": -0.23, "r13": -0.22, "r33": -0.4}, "ions_parts_pm_per_V": {"r23": 0.91, "r42": 0.56, "r51": -0.4, "r13": -0.19, "r33": 0.57}, "refractive_indices_for_light_polarised": {"along a": 1.659, "along b": 1.634, "along c": 1.622}}, "measured": ["Measured on CaB3O5(OH) (fabianite, P21/c): refractive index 1.65 (at 589 nm, greatest principal value).", "Measured on CaB3O5OH (phase not stated): refractive index 1.608 (at 589 nm, least principal value).", "Measured on CaB3O5(OH) (fabianite, P21/c): refractive index 1.6085 (at 589 nm, least principal value).", "Measured on CaB3O5OH (phase not stated): refractive index 1.637 (at 589 nm, middle principal value)."], "structure": {"cell": {"a": 13.479, "b": 6.949, "c": 4.387}, "sites": [["Ca", "4a", 0.0949, 0.205, 0], ["H", "4a", 0.0462, 0.483, 0.4731], ["B", "4a", 0.0716, 0.7128, 0.0333], ["B", "4a", 0.1439, 0.8444, 0.5529], ["B", "4a", 0.2309, 0.5946, 0.8373], ["O", "4a", 0.0319, 0.3463, 0.4561], ["O", "4a", 0.0699, 0.7551, 0.3569], ["O", "4a", 0.0966, 0.8801, 0.848], ["O", "4a", 0.1429, 0.5497, 0.9753], ["O", "4a", 0.1774, 0.0278, 0.4202], ["O", "4a", 0.2325, 0.7216, 0.5982]], "relaxed_in": "r²SCAN", "starting_structure": "a calculated one from the Materials Project"}, "ground_state": {"method": "r²SCAN", "program": "dft", "energy_above_hull_meV_per_atom": 0, "magnetic_order": "none"}, "notes_on_the_results": {"notes": ["The electrons' response keeps r²SCAN's own gap, which is about 6.3 eV on its k-mesh, though a mesh can miss the band edges. The cell is clamped, as above its acoustic resonances, so the part that a piezoelectric strain adds is left out.", "The product n³r is largest for about the same light and field as r."]}, "run_times": {"this_property": ["r²SCAN DFPT Raman tensors and χ⁽²⁾ with their ground state (44 atoms, 8 k-points, 54-point k-mesh for the density and further k-points of its own for the field's response): 2.0 min on 16 vCPUs (AMD EPYC).", "r²SCAN DFPT Γ-point phonons, permittivity and Born charges with their ground state (44 atoms, 24 k-points, further k-points of its own for the field's response): 93 s on 16 vCPUs (AMD EPYC).", "Together these used 58 vCPU-minutes."]}}